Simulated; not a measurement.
{"material": "amorphous Si₅₅Y₃₆Ca₉ oxide", "nominal_atomic_percent": {"Ca": 3.3, "O": 63.37, "Si": 20.15, "Y": 13.19}, "how_its_cells_were_made": "The learned potential PET-MAD-S 1.6 cooled 6 melts of about 99 atoms (starting temperature 3900 to 4200 K) at 86 to 93 K/ps, with its pressure corrected to DFT's, to 45% of their starting temperature, and then to 300 K in a few ps. VASP, in r²SCAN+rVV10 without spin, then relaxed each glass's atoms and volume at 0 K. Springs kept the hot anions from pairing. So fast a quench leaves more disorder than a real glass has, and the composition may really crystallise or unmix.", "cell": "Number 2 of 6. One cell's values scatter about the glass's.", "atoms_in_the_cell": {"Ca": 4, "O": 62, "Si": 20, "Y": 12}, "structure": {"method": "A learned potential's quench, last relaxed in r²SCAN+rVV10 by our DFT code.", "cubic_cell_side_angstrom": 10.922, "positions_angstrom": {"Ca": [[5.42, 10.36, 6.47], [8.69, 8.18, 1.87], [2.95, 5.1, 1.84], [6.33, 2.81, 10.13]], "O": [[0.83, 0.56, 10.28], [9.37, 1.46, 5.43], [3.35, 10.2, 5.14], [6.01, 6.34, 8.64], [1.11, 8.29, 9.41], [5.24, 1.83, 5.54], [0.77, 9.98, 4.49], [5.7, 9.14, 8.35], [7.86, 2.01, 2.92], [1.89, 4.9, 5.97], [0.97, 1.22, 6.25], [7.92, 7.03, 3.91], [5.01, 6.94, 1.09], [2.61, 2.74, 4.59], [0.37, 6.83, 7.49], [2.02, 2.5, 8.43], [6.58, 5.25, 2.42], [9.47, 5.66, 6.09], [7.99, 10.28, 9.44], [7.52, 6.4, 0.27], [3.83, 2.32, 10.5], [1.57, 9.26, 6.97], [2.91, 7.02, 7.8], [10.53, 2.99, 10.0], [9.34, 9.96, 3.34], [9.97, 1.66, 1.21], [0.06, 3.39, 4.94], [9.95, 10.77, 7.74], [0.64, 10.25, 1.83], [7.12, 9.29, 5.22], [7.5, 0.29, 6.94], [0.43, 5.58, 9.88], [2.03, 6.98, 0.48], [1.53, 2.63, 0.83], [3.58, 10.77, 8.35], [5.82, 8.3, 3.24], [10.04, 8.14, 5.69], [7.11, 9.14, 0.51], [5.9, 6.99, 5.64], [8.41, 1.81, 8.91], [6.89, 3.25, 6.99], [7.44, 0.98, 0.59], [9.29, 5.4, 2.61], [4.72, 2.6, 8.18], [5.35, 4.74, 0.01], [8.58, 7.35, 7.84], [2.06, 7.7, 5.03], [3.88, 8.82, 10.17], [10.85, 7.96, 2.87], [3.99, 6.38, 3.39], [10.13, 7.36, 0.2], [4.78, 4.48, 6.28], [10.32, 3.03, 7.43], [7.57, 4.5, 4.67], [3.44, 8.8, 2.32], [3.14, 4.59, 9.17], [3.79, 2.97, 2.17], [3.2, 0.58, 1.58], [1.44, 4.94, 3.43], [5.53, 0.05, 10.18], [8.08, 3.41, 0.63], [8.64, 4.48, 8.97]], "Si": [[4.61, 9.92, 9.25], [8.39, 2.04, 1.43], [0.68, 7.06, 10.52], [6.18, 5.75, 0.93], [4.5, 7.66, 2.54], [1.58, 3.93, 4.69], [10.9, 9.58, 3.08], [3.4, 2.98, 9.07], [5.29, 3.03, 6.7], [7.87, 5.42, 3.4], [8.49, 0.31, 8.2], [7.0, 10.56, 10.75], [0.26, 1.83, 0.14], [1.56, 7.89, 7.88], [6.67, 7.91, 4.57], [3.09, 2.09, 1.03], [10.68, 2.18, 5.98], [9.78, 7.05, 6.83], [9.4, 3.08, 8.79], [2.01, 9.28, 5.3]], "Y": [[9.39, 5.13, 0.18], [3.72, 6.26, 5.59], [2.31, 9.56, 0.73], [10.87, 6.4, 4.22], [7.29, 7.92, 9.42], [3.63, 1.18, 3.82], [1.17, 4.59, 8.06], [4.15, 6.53, 9.67], [9.15, 10.13, 5.53], [1.37, 0.34, 8.15], [7.18, 5.47, 6.92], [7.5, 2.36, 4.95]]}}, "density": {"method": "The volume that VASP's r²SCAN+rVV10 gave after the learned potential's quench.", "known_error": "It was 4% from the measured density (root mean square) in 45 oxide glasses and dense films.", "g_per_cm3": 3.54}, "thermal_conductivity": {"method": "Calculated by the harmonic theory of Allen and Feldman, in r²SCAN+rVV10 without spin, by our plane-wave PAW DFT code. That relaxed the cell's atoms again at its volume, to 0.003 eV/Å, and found its force constants by perturbation theory, at 500 eV and Γ. They were interpolated to 4×4×4 wavevectors, with the long-ranged forces of the Born charges. A mode's diffusivity sums its couplings to the others by the heat flux, and we gave that sum's delta function a Gaussian's standard deviation of 1.3 meV, which is four spacings of the lower half of the modes. The modes have Bose–Einstein statistics, and the structure is frozen at every temperature. Anharmonicity, the long free paths of sound waves, any electrons' heat and a film's interfaces are left out.", "known_error": "It usually reads low, and it failed its check on films. For about 55 bulk oxide glasses at room temperature, it gave a median 0.8 of the measured value, and 0.65 to 1.1 for eight in ten. About a quarter of those were measured as diffusivities, which we multiplied by our own heat capacities. For 19 oxide and nitride films the median was 0.8 too, but that range was 0.5 to 1.6, and it predicted the changes between one laboratory's films no better than assuming none. In–Zn and In–Ga–Zn oxides read 0.45 to 0.75, and no oxide of Hf or Zr could be checked. Other temperatures are nearly unchecked, and the cold values can be much lower still, as Si₃N₄'s was at 100 K.", "at_300_k_w_per_m_k": 0.744, "along_x_y_and_z_at_300_k_w_per_m_k": [0.759, 0.678, 0.795], "by_temperature_w_per_m_k": {"100 K": 0.431, "150 K": 0.562, "200 K": 0.645, "250 K": 0.702, "300 K": 0.744, "400 K": 0.8, "500 K": 0.834, "600 K": 0.857}}, "dielectric_response": {"method": "Perturbation theory in r²SCAN+rVV10 by our DFT code, on a shifted 2×2×2 mesh, with the ions' part from the harmonic modes at Γ. One soft mode can dominate that part in a cell.", "known_error": "These weren't themselves checked against measurements. In 356 oxide cells both constants were a median 2% above those of a method in VASP, whose static constant erred by about 25% against measured oxides. That one was 1.6 to 1.8 times too high for five of nine films with much La or Zr, and only 0.4 to 0.6 of the four highest measured constants, those of Nb₂O₅, SrTa₂O₆, LaLuO₃ and a bismuth borate.", "electronic_dielectric_constant": 2.92, "static_dielectric_constant": 14.0, "mean_born_charges_e": {"Ca": 2.45, "O": -1.89, "Si": 3.15, "Y": 3.68}}, "run_times": ["r²SCAN+rVV10 relaxation, perturbation theory with a field and Allen–Feldman sums in our DFT code (98 atoms): 484 s on 16 vCPUs (AMD EPYC)."]}